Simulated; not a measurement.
{"formula": "Na3Tl4AgI8", "space_group": "R-3m", "property": "electric field gradients and quadrupole couplings", "method": {"name": "r²SCAN+rVV10", "program": "dft", "known_error": "In our tests on 74 crystals, 83 quadrupole couplings of various elements lay typically 10% from the measured ones, and within 25% four times in five, though small ones can be far off."}, "notes": ["The gradients are for atoms at rest. Vzz is the tensor's principal value of largest size. A coupling is the size of eQVzz/h, for the isotope's tabulated quadrupole moment Q (Stone, IAEA, INDC(NDS)-0833, 2021). A site's number counts its element's sites in the structure's order.", "Spin–orbit coupling is left out, which can move the gradients at and beside Tl and I. In our tests it moved some heavy elements' by next to nothing, and Bi's in Bi₂Se₃ by over half.", "We haven't compared a gradient at Tl1 and Tl2 with measurement, so the known error doesn't cover it.", "The remaining notes are on the crystal's structure and ground state.", "r²SCAN+rVV10 puts Cu's and Ag's filled d levels too high, so such a compound's gap is typically 1 to 2 eV too narrow, and can close.", "With spin–orbit coupling a gap in r²SCAN+rVV10 is usually too narrow, so it needn't be nearer the real one than the gap without."], "structure": {"cell": {"a": 9.197, "c": 23.811}, "sites": [["Na", "9d", 0.5, 0, 0.5], ["Tl", "3a", 0, 0, 0], ["Tl", "9e", 0.5, 0, 0], ["Ag", "3b", 0, 0, 0.5], ["I", "6c", 0, 0, 0.2407], ["I", "18h", 0.1627, 0.8373, 0.5725]], "relaxed_in": "r²SCAN+rVV10", "starting_structure": "a calculated one from the Alexandria database"}, "values": {"sites": {"Na": {"Vzz_1e21_V_per_m2": 0.106, "asymmetry": 0.41, "isotope": "23Na", "quadrupole_coupling_size_MHz": 0.265, "highest_NQR_line_MHz": 0.136}, "Tl1": {"Vzz_1e21_V_per_m2": -3.2, "asymmetry": 0.0}, "Tl2": {"Vzz_1e21_V_per_m2": -3.94, "asymmetry": 0.22}, "Ag": {"Vzz_1e21_V_per_m2": 0.34, "asymmetry": 0.0}, "I1": {"Vzz_1e21_V_per_m2": 3.27, "asymmetry": 0.0, "Vzz_axis": "along c", "isotope": "127I", "quadrupole_coupling_size_MHz": 54.4, "highest_NQR_line_MHz": 16.3}, "I2": {"Vzz_1e21_V_per_m2": 8.97, "asymmetry": 0.33, "Vzz_axis": "towards a neighbouring Ag", "isotope": "127I", "quadrupole_coupling_size_MHz": 149, "highest_NQR_line_MHz": 43.9}}}, "ground_state": {"method": "r²SCAN+rVV10", "program": "dft", "energy_above_hull_meV_per_atom": 33, "magnetic_order": "none"}, "notes_on_the_results": {"notes": ["By Löwdin's projections, I1's p orbital along the axis of Vzz holds 1.80 electrons, and the two across it 1.83 each on average; I2's p orbital along the axis of Vzz holds 1.78 electrons, and the two across it 1.82 each on average. These counts move charge from anions to cations, so they compare only between sites with like neighbours, and to about 0.03 electron. In our tests an imbalance of under 0.2 electron followed the gradient poorly."]}, "run_times": {"this_property": ["r²SCAN+rVV10 single point with electric field gradients (16 atoms, 4×4×4 k-mesh): 51 s on 4 vCPUs (Intel Xeon).", "r²SCAN+rVV10 single point (16 atoms, 4×4×4 k-mesh): 44 s on 4 vCPUs (AMD EPYC).", "Together these used 6.3 vCPU-minutes."]}}